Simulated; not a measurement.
{"formula": "La2Mg6Ge3", "space_group": "P-62m", "property": "electric field gradients and quadrupole couplings", "method": {"name": "r²SCAN", "program": "dft", "known_error": "In our tests on 74 crystals, 83 quadrupole couplings of various elements lay typically 10% from the measured ones, and within 25% four times in five, though small ones can be far off."}, "notes": ["The gradients are for atoms at rest. Vzz is the tensor's principal value of largest size. A coupling is the size of eQVzz/h, for the isotope's tabulated quadrupole moment Q (Stone, IAEA, INDC(NDS)-0833, 2021). A site's number counts its element's sites in the structure's order."], "caution": "Some of these results are doubtful; see the notes after them.", "values": {"sites": {"La": {"Vzz_1e21_V_per_m2": -5.14, "asymmetry": 0.0, "Vzz_axis": "along c", "isotope": "139La", "quadrupole_coupling_size_MHz": 25.6, "highest_NQR_line_MHz": 5.49}, "Mg1": {"Vzz_1e21_V_per_m2": 0.33, "asymmetry": 0.62, "isotope": "25Mg", "quadrupole_coupling_size_MHz": 1.61, "highest_NQR_line_MHz": 0.454}, "Mg2": {"Vzz_1e21_V_per_m2": -0.36, "asymmetry": 0.37, "isotope": "25Mg", "quadrupole_coupling_size_MHz": 1.72, "highest_NQR_line_MHz": 0.504}, "Ge": {"Vzz_1e21_V_per_m2": -2.43, "asymmetry": 0.52, "isotope": "73Ge", "quadrupole_coupling_size_MHz": 11.5, "highest_NQR_line_MHz": 1.88}}}, "structure": {"cell": {"a": 8.259, "c": 4.369}, "sites": [["La", "2c", "1/3", "2/3", 0], ["Mg", "3f", 0.2049, 0, 0], ["Mg", "3g", 0.7083, 0, 0.5], ["Ge", "3g", 0.388, 0, 0.5]], "relaxed_in": "r²SCAN", "starting_structure": "a calculated one from the Alexandria database"}, "ground_state": {"method": "r²SCAN", "program": "dft", "energy_above_hull_meV_per_atom": 23, "magnetic_order": "none"}, "notes_on_the_results": {"notes": ["At Mg1, Mg2 and Ge, a coarser mesh of k-points may change the gradient by up to a quarter, or by 0.04 × 10²¹ V/m² where it is small."]}, "run_times": {"this_property": ["r²SCAN single point with electric field gradients (11 atoms, 960 k-points): 18 s on 16 vCPUs (AMD EPYC).", "r²SCAN single point with electric field gradients (11 atoms, 396 k-points): 31 s on 4 vCPUs (AMD EPYC).", "Together these used 6.9 vCPU-minutes."]}}